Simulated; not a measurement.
{"material": "amorphous SiO₂/largely crystalline HfO₂ with an oxide layer of 50% Ac and 50% Hg", "family": "dipole layers between amorphous silica and largely crystalline hafnia", "design": {"dopant": "Hg", "codopant": "Ac", "share": 50}, "added_cations_1e14_per_cm2": {"Ac": 3.63, "Hg": 3.63}, "method": "Learned potentials made this structure. NEP89 quenched the two films, and PET-MAD relaxed them, and then, with every mass set to 25 u, melted the middle of the stack at 5000 K, held it at 3200 K for 4.5 ps, cooled it to 1400 K in 9 ps and then to 100 K, and relaxed it. r²SCAN at 500 eV (PAW, Γ point, dipole correction) then relaxed it for up to 12 steps, towards 0.12 eV/Å. Atoms tagged 0 stayed where the potentials put them, and those tagged 2 moved as one body. The undoped stacks' and crystalline oxides' values were calculated beforehand in the DFT code, with the same PAW files. A threshold shift is the vacuum step of a blank, which is the same stack with a layer of HfO₂, less this stack's.", "check_against_measurements": "This method missed its check: for six elements, differences between mean shifts were 0.32 V off, where 0.25 was allowed and predicting no change gives 0.44. That supports a large change's direction, and not its size. The other quantities are unchecked. No measured shift was compared for Ac. No measured shift was compared for Hg.", "limits": "There is no silicon channel, gate metal or fixed charge, and the layer was put at the interface by hand. The potentials have no explicit long-range electrostatics. PET-MAD's energies favour large dipoles more than r²SCAN's do, so it probably exaggerates differences between layers. The slab's free faces can set its gap. The melt's height is fixed by an assumed volume for each oxide, which the added thickness mostly repeats.", "note": "This is one small glass. Its step scatters from glass to glass by 0.6 to 1.2 V, depending on the layer, so only the mean of many is a prediction. A state's shares are as the DFT code divides it among the atoms, and another division would give other shares.", "zero_of_the_shifts": "The blank only adds HfO₂ to HfO₂, which should shift nothing, yet its vacuum step lies 0.26 ± 0.05 V from that of the stack with no layer, for an unknown cause. So the zero of these shifts is unsure by about that much, and those from the blank were mostly more negative than the measured ones.", "left_out_of_the_mean_because": "the gap was under 0.2 eV", "r2SCAN": {"vacuum_step_hafnia_less_silica_eV": -0.755, "slab_gap_eV": 0.008, "highest_filled_state_shares": {"O": 0.96, "Si": 0.0, "Hf": 0.04, "Ac": 0.0, "Hg": 0.0}, "lowest_empty_state_shares": {"O": 0.55, "Si": 0.03, "Hf": 0.01, "Ac": 0.0, "Hg": 0.41}, "threshold_shift_V": 0.007, "largest_force_left_eV_per_angstrom": 1.372, "dopants": {"Ac": {"effective_coordination_number": 6.82, "oxygen_bond_angstrom": 2.601, "share_of_its_oxygens_on_Si": 0.56, "share_of_its_oxygens_on_Hf": 0.56}, "Hg": {"effective_coordination_number": 2.42, "oxygen_bond_angstrom": 2.201, "share_of_its_oxygens_on_Si": 0.8, "share_of_its_oxygens_on_Hf": 0.2}}, "Si_O_Si_bridges": 41, "oxygens_on_one_Si": 15, "O_O_bonds": 0}, "structure_from_the_learned_potentials": {"cell_angstrom": [10.5, 10.5, 29.0], "elements": "O Si Si O Si Si O O O O O O O O Si Si O Si O O Si O Si O O O O O O O O O Si Si Si Si O Si O O O O O O O O O Si Si Si O O Si O Si Si Si O O Si O Si O O O O O O O O Si O O O O Hf O Hf Hf O O Hf O O Hf O O O O O O O O O Hf O O O O Hf Hf O Hf Hf Hf O O Hf O Hf O O Hf Hf Hf O Hf O Hf Hf O Hf O O O O O O O O O O O O Hf O O Hf O O Hf Hf O O Ac Hg Hg O Ac O O O O O O O O Ac O Hg Hg Ac", "tags": "001111010100100111101010100001111000001110011111100001000101111000001001212112212111211222221112121212211222212222211212111111122121111222211212111111111111111111", "positions_angstrom": [[3.792, 8.636, 7.525], [7.759, 6.128, 5.792], [8.038, 5.968, 11.056], [6.871, 4.746, 14.937], [0.431, 8.288, 8.882], [9.534, 8.757, 11.548], [2.529, 9.743, 5.595], [2.673, 2.301, 9.782], [0.84, 8.974, 7.399], [9.61, 7.407, 8.612], [9.82, 1.981, 7.927], [0.315, 0.647, 5.907], [10.469, 9.16, 10.211], [5.934, 2.507, 5.501], [5.158, 8.145, 8.266], [7.419, 6.203, 15.53], [3.375, 10.252, 9.987], [3.211, 1.009, 8.935], [6.423, 3.325, 17.854], [5.305, 6.587, 7.883], [6.588, 0.64, 14.302], [7.894, 6.068, 7.403], [4.924, 6.601, 10.865], [7.062, 10.428, 5.455], [6.167, 2.848, 9.965], [6.581, 5.103, 5.343], [7.075, 1.338, 7.653], [5.059, 8.904, 5.218], [7.426, 7.683, 5.382], [4.896, 8.166, 9.834], [4.974, 5.849, 12.338], [5.493, 9.355, 11.819], [6.734, 10.332, 11.426], [0.003, 4.905, 5.93], [1.467, 10.311, 6.68], [2.9, 5.617, 5.724], [6.392, 8.9, 7.523], [5.436, 4.038, 5.809], [4.205, 5.453, 9.797], [3.62, 7.656, 11.58], [6.408, 0.318, 9.935], [0.161, 3.307, 5.777], [8.515, 2.015, 5.604], [6.583, 6.536, 10.552], [9.445, 9.724, 18.032], [7.843, 4.824, 12.142], [3.64, 2.173, 12.261], [2.73, 0.913, 13.01], [6.096, 1.604, 8.959], [7.073, 1.446, 6.035], [10.377, 5.223, 7.529], [4.625, 1.343, 8.233], [3.629, 8.592, 5.889], [8.785, 5.182, 9.772], [6.535, 8.962, 5.884], [9.963, 1.967, 6.307], [4.356, 5.309, 8.148], [1.693, 7.361, 9.303], [9.2, 5.596, 5.209], [2.299, 2.607, 11.318], [1.644, 4.045, 11.516], [3.969, 9.229, 11.133], [9.057, 7.181, 11.416], [1.372, 5.433, 5.256], [4.016, 4.548, 5.137], [2.956, 5.472, 7.35], [5.168, 4.098, 7.424], [2.117, 0.875, 7.754], [3.216, 9.936, 12.537], [3.246, 7.139, 5.317], [9.157, 5.873, 8.382], [2.889, 6.863, 15.566], [4.356, 7.376, 23.863], [9.361, 6.264, 19.194], [0.859, 10.191, 23.818], [2.473, 3.302, 19.144], [2.866, 9.889, 17.657], [0.858, 3.571, 22.328], [4.359, 8.822, 22.341], [2.905, 2.784, 17.014], [6.11, 4.986, 21.846], [2.85, 10.134, 19.68], [4.494, 5.06, 17.105], [1.868, 1.32, 19.001], [4.357, 3.57, 22.33], [6.276, 6.07, 19.139], [5.985, 6.959, 15.881], [6.11, 10.236, 21.856], [0.857, 4.936, 23.803], [7.856, 10.19, 23.817], [7.86, 4.937, 23.803], [2.608, 4.984, 21.847], [7.703, 3.461, 20.207], [5.938, 2.053, 14.815], [10.427, 5.355, 17.443], [7.855, 2.132, 23.859], [5.696, 9.838, 14.554], [7.855, 7.377, 23.861], [4.245, 3.45, 20.116], [6.107, 6.232, 23.433], [7.855, 4.978, 18.875], [4.356, 2.13, 23.861], [0.858, 8.824, 22.343], [5.57, 3.678, 15.987], [2.728, 4.746, 16.079], [2.609, 2.456, 22.046], [9.608, 7.71, 22.051], [7.858, 8.823, 22.342], [9.607, 10.236, 21.861], [5.171, 6.96, 17.825], [6.107, 7.709, 22.05], [2.607, 10.237, 21.858], [9.607, 6.231, 23.433], [9.606, 0.989, 23.442], [2.607, 6.232, 23.433], [9.395, 3.751, 18.016], [5.968, 2.434, 19.582], [0.858, 2.132, 23.857], [9.714, 8.313, 19.303], [6.107, 0.985, 23.44], [1.802, 4.927, 18.075], [6.188, 9.752, 19.604], [5.991, 8.786, 17.955], [4.029, 4.094, 14.726], [0.843, 3.374, 20.206], [1.371, 9.532, 15.68], [8.1, 0.504, 14.804], [9.607, 2.457, 22.047], [4.362, 10.188, 23.814], [8.152, 9.626, 11.433], [4.359, 4.936, 23.803], [4.381, 8.946, 20.275], [0.986, 9.013, 20.077], [0.282, 7.437, 17.417], [2.08, 8.1, 16.927], [9.608, 4.984, 21.845], [6.106, 2.457, 22.046], [7.856, 3.572, 22.328], [2.608, 7.71, 22.051], [7.93, 8.785, 20.216], [2.049, 0.91, 16.533], [2.608, 0.987, 23.44], [7.297, 0.932, 19.359], [0.858, 7.377, 23.862], [9.479, 9.171, 15.279], [1.59, 5.72, 10.406], [9.984, 2.61, 14.988], [0.191, 1.468, 16.714], [4.59, 7.847, 14.029], [8.277, 7.188, 14.641], [4.672, 0.828, 19.436], [2.602, 1.137, 14.572], [1.435, 1.421, 12.081], [6.663, 0.989, 12.604], [0.712, 4.813, 15.688], [3.338, 7.413, 18.286], [10.186, 9.054, 12.959], [5.841, 3.577, 12.377], [8.224, 5.796, 16.891], [9.448, 2.258, 9.898], [9.449, 2.701, 12.446], [9.688, 1.6, 19.148]]}, "structure_after_r2SCAN": {"cell_angstrom": [10.5, 10.5, 29.0], "elements": "O Si Si O Si Si O O O O O O O O Si Si O Si O O Si O Si O O O O O O O O O Si Si Si Si O Si O O O O O O O O O Si Si Si O O Si O Si Si Si O O Si O Si O O O O O O O O Si O O O O Hf O Hf Hf O O Hf O O Hf O O O O O O O O O Hf O O O O Hf Hf O Hf Hf Hf O O Hf O Hf O O Hf Hf Hf O Hf O Hf Hf O Hf O O O O O O O O O O O O Hf O O Hf O O Hf Hf O O Ac Hg Hg O Ac O O O O O O O O Ac O Hg Hg Ac", "tags": "001111010100100111101010100001111000001110011111100001000101111000001001212112212111211222221112121212211222212222211212111111122121111222211212111111111111111111", "positions_angstrom": [[3.792, 8.636, 7.525], [7.759, 6.128, 5.792], [8.055, 5.93, 11.048], [7.078, 4.017, 14.538], [0.453, 8.278, 8.872], [9.498, 8.693, 11.464], [2.529, 9.743, 5.595], [2.712, 2.325, 9.702], [0.84, 8.974, 7.399], [9.627, 7.384, 8.634], [9.82, 1.981, 7.927], [0.315, 0.647, 5.907], [10.473, 9.13, 10.191], [5.934, 2.507, 5.501], [5.158, 8.145, 8.266], [7.359, 5.498, 15.258], [3.394, 10.196, 9.937], [3.202, 0.965, 8.929], [6.424, 2.703, 17.526], [5.305, 6.587, 7.883], [6.94, 0.618, 14.124], [7.894, 6.068, 7.403], [4.967, 6.529, 10.891], [7.062, 10.428, 5.455], [6.428, 2.764, 9.838], [6.581, 5.103, 5.343], [7.075, 1.338, 7.653], [5.059, 8.904, 5.218], [7.426, 7.683, 5.382], [4.921, 8.157, 9.846], [5.135, 5.726, 12.344], [5.406, 9.408, 11.904], [6.715, 10.212, 11.366], [0.003, 4.905, 5.93], [1.467, 10.311, 6.68], [2.9, 5.617, 5.724], [6.392, 8.9, 7.523], [5.436, 4.038, 5.809], [4.251, 5.392, 9.806], [3.746, 7.522, 11.631], [6.29, 0.239, 9.91], [0.161, 3.307, 5.777], [8.515, 2.015, 5.604], [6.632, 6.548, 10.56], [9.416, 8.947, 17.666], [7.879, 4.698, 12.06], [3.468, 1.977, 12.16], [2.452, 0.716, 12.776], [6.076, 1.48, 8.911], [7.073, 1.446, 6.035], [10.377, 5.223, 7.529], [4.625, 1.343, 8.233], [3.629, 8.592, 5.889], [8.767, 5.132, 9.738], [6.535, 8.962, 5.884], [9.963, 1.967, 6.307], [4.356, 5.309, 8.148], [1.733, 7.371, 9.308], [9.2, 5.596, 5.209], [2.208, 2.54, 11.205], [1.595, 4.0, 11.469], [3.934, 9.12, 11.121], [9.153, 7.06, 11.404], [1.372, 5.433, 5.256], [4.016, 4.548, 5.137], [2.956, 5.472, 7.35], [5.168, 4.098, 7.424], [2.117, 0.875, 7.754], [2.993, 9.768, 12.358], [3.246, 7.139, 5.317], [9.157, 5.873, 8.382], [2.935, 6.154, 15.247], [4.492, 6.434, 23.293], [9.382, 5.411, 18.835], [0.995, 9.249, 23.248], [2.592, 2.515, 18.62], [3.07, 9.134, 16.969], [0.994, 2.629, 21.758], [4.495, 7.88, 21.771], [2.794, 2.112, 16.582], [6.246, 4.044, 21.276], [3.018, 9.114, 19.033], [4.171, 4.255, 17.067], [2.064, 0.438, 18.478], [4.494, 2.628, 21.76], [6.234, 5.328, 18.788], [5.771, 5.654, 15.805], [6.246, 9.294, 21.286], [0.993, 3.994, 23.233], [7.992, 9.248, 23.248], [7.996, 3.995, 23.233], [2.744, 4.043, 21.277], [7.82, 2.521, 19.693], [5.875, 1.623, 14.737], [10.368, 4.641, 17.182], [7.992, 1.19, 23.289], [6.749, 9.534, 14.367], [7.992, 6.435, 23.292], [4.362, 2.526, 19.594], [6.243, 5.29, 22.863], [7.788, 4.18, 18.52], [4.492, 1.188, 23.291], [0.994, 7.882, 21.773], [5.578, 3.367, 15.818], [2.627, 4.062, 15.7], [2.745, 1.514, 21.476], [9.744, 6.768, 21.482], [7.994, 7.881, 21.772], [9.743, 9.294, 21.292], [4.858, 6.171, 17.722], [6.243, 6.767, 21.48], [2.743, 9.295, 21.289], [9.743, 5.289, 22.863], [9.742, 0.047, 22.872], [2.744, 5.29, 22.863], [9.314, 3.004, 17.539], [6.062, 1.487, 19.122], [0.994, 1.19, 23.288], [9.814, 7.478, 18.836], [6.243, 0.043, 22.87], [1.707, 4.193, 17.65], [6.328, 8.837, 18.966], [5.878, 7.902, 17.284], [4.106, 3.62, 14.448], [0.948, 2.511, 19.663], [1.162, 8.927, 15.356], [8.47, 0.86, 14.576], [9.743, 1.515, 21.478], [4.498, 9.246, 23.245], [8.031, 9.368, 11.181], [4.495, 3.994, 23.234], [4.598, 7.91, 19.679], [1.074, 8.169, 19.539], [0.189, 6.696, 16.973], [1.971, 7.432, 16.396], [9.745, 4.043, 21.276], [6.242, 1.515, 21.477], [7.992, 2.63, 21.759], [2.744, 6.768, 21.481], [7.972, 7.851, 19.668], [1.926, 0.224, 16.218], [2.744, 0.045, 22.871], [7.34, 0.046, 18.638], [0.994, 6.435, 23.292], [9.228, 8.881, 15.167], [1.588, 5.705, 10.377], [9.768, 2.377, 14.988], [0.058, 0.684, 16.445], [5.256, 7.574, 14.09], [7.677, 6.84, 14.396], [4.777, -0.144, 19.0], [2.203, 0.886, 14.305], [1.222, 1.36, 11.813], [6.889, 0.946, 12.45], [0.563, 4.0, 15.231], [2.995, 6.847, 18.043], [10.02, 9.067, 12.894], [5.715, 3.403, 12.412], [8.266, 5.126, 16.531], [8.592, 2.651, 9.438], [9.562, 3.093, 12.094], [9.773, 0.793, 18.78]]}, "run_times": ["melt and quench of 2 cells with the learned potential PET-MAD, 64 runs (162 atoms): 2,187 to 12,971 s each on 4 vCPUs (AMD EPYC, Intel Xeon).", "r²SCAN relaxation, 117 runs (162 atoms): 395 to 4,771 s each on 16 vCPUs (AMD EPYC, Intel Xeon).", "HSE06 single point (162 atoms): 1,364 s on 16 vCPUs (AMD EPYC)."]}